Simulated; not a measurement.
{"material": "A monolayer of CuInP₂Se₆, of CuInP₂S₆'s type", "series": ["A monolayer of CuInP₂Se₆: the biaxial strain changes", "Monolayers of CuInP₂S₆'s type, with X, In and Se: the element X changes", "Monolayers of CuInP₂S₆'s type, with Cu, X and Se: the element X changes", "Monolayers of CuInP₂S₆'s type, with Cu, In and X: the element X changes"], "method": "Plane-wave PAW DFT in VASP, with static nuclei and a dipole correction, for a free-standing layer. It's relaxed in r²SCAN+rVV10 at 600 eV and 6×6 k-points, and everything is relaxed again in each of r²SCAN, PBEsol and LDA. The polar form's lattice is relaxed. HSE06 gives single points on the r²SCAN+rVV10 structures, at 450 eV and 3×3 k-points. Levels are generalised Kohn–Sham ones, on the mesh and the lines of symmetry, or for HSE06 on its mesh and at the main method's edges and valleys. Spin–orbit coupling is left out unless it's named, and starts with spin were tried in r²SCAN+rVV10. The layer's type of structure is assumed, and it may never have been made in that form. The polar form is tested by shaking it and relaxing it again without symmetry, in one cell. A reversal is the same in every cell, on the polar form's lattice. Its path is a climbing-image elastic band without symmetry, by way of the lowest of several forms that lie midway between the polarities. Any other of those that lies under that band's top gets a band too, and the lowest top, to within 1%, is the barrier. It's tested for a lower way beside it, by its curvatures or, if it's a midway form, by a shake. HSE06's barrier is only the highest of its energies at the summits and wells of r²SCAN+rVV10's path, and not its own saddle's. Real layers switch by nuclei and moving walls, so the barrier gives no coercive field or Curie temperature. The FFT grids are set by hand, so that compared runs share them, and VASP warns wherever one is under its accurate size.", "definitions": "The cell is hexagonal, with 10 atoms. The polar shift is the height of the mobile ion (Cu or Ag) over the middle of the chalcogens' two planes. The potential's step is the electrostatic potential in the vacuum above less that below, and so is positive where the dipole points up. An electron's vacuum level is that much higher below than above. The polarisation is the dipole per area, which is ε₀ times the step. The barrier is the top of the path over the polar form, with that form's lattice held.", "known_errors": ["Against measurements, r²SCAN+rVV10's mean absolute error, as a share of their mean, is 0.4% for lattice constants (16 values; 8% in changes between like cases, with 15 of 16 the right way; mark met); 21% for polar displacements in the types of NbOI₂ and CuInP₂S₆ (8 values, mostly too low; 33% in changes between like cases, with 5 of 5 the right way; mark missed); 5% for the metals' pairing in NbOI₂'s type (3 values, mostly too high; 16% in changes between like cases, with 3 of 3 the right way; mark met); and it's right on whether one cell is polar, antipolar or centred for 17 of 17 compounds (mark met). The marks are our own, and were set beforehand. Nearly all those measurements are of bulk crystals, and some at room temperature. They don't include the lattices of SnS, SnSe, GeS or GeSe, on which the methods differ far more.", "Polarisations and barriers weren't checked against measurements. In an early sample of these monolayers, r²SCAN+rVV10's barriers differ from the RPA's by 4.6% (4 cases, mostly above, and 8% at worst). A barrier depends steeply on the lattice. Repeats with other shakes and four times the search found no lower form, and moved the relaxed barriers by up to 0.2 meV a cell in SnS, GeSe and In₂Se₃, and 2.5 meV (0.9%) in CuInP₂S₆.", "In an early sample, Quantum ESPRESSO differs from VASP by 0.1% (2 cases, mostly below, and 0.8% at worst) in the polarisation, and 3.0% (2 cases, and 47% at worst) in the barrier. Each such percentage is the sum of the differences' sizes over the sum of the values'. A later case can differ by more than the sample's worst.", "Band edges and gaps weren't checked against measurements. These methods' gaps, HSE06's included, are usually under a free layer's quasiparticle gap."], "verdict": {"r²SCAN+rVV10": "The polar form is a local minimum.", "r²SCAN": "The polar form is a local minimum.", "PBEsol": "The polar form is a local minimum.", "LDA": "The polar form is a local minimum.", "methods_agree_on_whether_it_has_a_stable_polar_form": "yes", "lower_forms": "Another form, listed below or met on the path of reversal, lies under it by at least 20 meV a cell in r²SCAN+rVV10 and 30 meV a cell in r²SCAN."}, "form_relaxed_from_a_polar_start": {"r²SCAN+rVV10": {"lattice_A": [6.416], "thickness_A": 3.5, "polar_shift_A": 1.304}, "r²SCAN": {"lattice_A": [6.447], "thickness_A": 3.51, "polar_shift_A": 1.345}, "PBEsol": {"lattice_A": [6.366], "thickness_A": 3.48, "polar_shift_A": 1.298}, "LDA": {"lattice_A": [6.303], "thickness_A": 3.44, "polar_shift_A": 1.302}, "r²SCAN+rVV10_bonds_A": ["In: 3 Se at 2.71, 3 Se at 2.86", "Cu: 3 Se at 2.34"], "polarisation_pC_per_m": {"r²SCAN+rVV10": 3.31, "r²SCAN": 3.39, "PBEsol": 2.8, "LDA": 2.76, "HSE06": 3.32}, "potential's_step_V": {"r²SCAN+rVV10": 0.374, "r²SCAN": 0.383, "PBEsol": 0.316, "LDA": 0.312, "HSE06": 0.375}, "gap_eV": {"r²SCAN+rVV10": 1.411, "r²SCAN": 1.393, "PBEsol": 1.002, "PBEsol with spin–orbit coupling": 0.946, "LDA": 0.973, "HSE06": 2.05}, "valence_and_conduction_edges_against_the_vacuum_above_eV": {"r²SCAN+rVV10": [-5.605, -4.194], "r²SCAN": [-5.627, -4.234], "PBEsol": [-5.37, -4.368], "PBEsol with spin–orbit coupling": [-5.308, -4.362], "LDA": [-5.522, -4.549], "HSE06": [-6.047, -3.997]}, "their_places": {"r²SCAN+rVV10": ["Γ", "Γ"], "PBEsol with spin–orbit coupling": ["Γ", "Γ"], "HSE06": ["Γ", "Γ"]}}, "other_forms'_energies_on_that_lattice_meV_per_cell": {"with no polar shift": {"r²SCAN+rVV10": 115.21, "r²SCAN": 165.54, "PBEsol": 61.0, "LDA": 50.81, "HSE06": 105.75}, "with the mobile ion in the middle plane, moved towards the other metal": {"r²SCAN+rVV10": 93.56, "r²SCAN": 126.88, "PBEsol": 51.49, "LDA": 57.76}, "with the mobile ion in the middle plane, moved towards the phosphorus": {"r²SCAN+rVV10": 115.47, "r²SCAN": 159.54, "PBEsol": "relaxes to no shift", "LDA": "relaxes to no shift"}, "antipolar, with alternate rows of cells reversed": {"r²SCAN+rVV10": -19.7, "r²SCAN": -29.7, "PBEsol": 6.9, "LDA": 22.5}}, "other_forms'_energies_on_their_own_lattices_meV_per_cell": {"with no polar shift": {"r²SCAN+rVV10": 105.4, "r²SCAN": 155.63, "PBEsol": 55.27, "LDA": 45.78}}, "reversal_with_the_lattice_held": {"barrier_meV_per_cell": {"r²SCAN+rVV10": 115.21, "r²SCAN": 159.54, "PBEsol": 62.8, "LDA": 55.05, "HSE06": 105.75}, "methods_agree_that_the_top_is_above_the_polar_form": "yes", "route": {"r²SCAN+rVV10": "By the form with no polar shift, which is its top to within 0.5 meV. A band started by way of the form with the mobile ion in the middle plane, moved towards the other metal, or of any lower one that a shake of it led to, has its top at 117.8 meV.", "r²SCAN": "By the form with the mobile ion in the middle plane, moved towards the phosphorus, which is its top to within 0.5 meV. A band started by way of the form with the mobile ion in the middle plane, moved towards the other metal, or of any lower one that a shake of it led to, has its top at 160.2 meV.", "PBEsol": "By the form with no polar shift, with a top on each side of that. A band started by way of the form with the mobile ion in the middle plane, moved towards the other metal, or of any lower one that a shake of it led to, has its top at 78.9 meV.", "LDA": "By the form with no polar shift, with a top on each side of that."}, "r²SCAN+rVV10_path": {"note": "The second half is the first one's image.", "distance_over_all_atoms_A": [0.0, 0.28, 0.55, 0.83, 1.09, 1.38], "energy_meV_per_cell": [0.0, 20.6, 57.6, 89.9, 109.3, 115.2], "polar_shift_A": [1.3, 1.04, 0.78, 0.52, 0.27, 0.0], "potential's_step_V": [0.37, 0.34, 0.28, 0.2, 0.1, 0.0], "bonds_at_the_top_A": ["Cu: 6 Se at 2.68", "In: 6 Se at 2.79"], "largest_force_left_at_the_top_eV_per_A": 0.003}}, "other_forms_in_larger_cells": {"search": "The learned potential PET-MAD relaxed 96 shaken starts in cells of 1×1, 2×1 and 1×2, on the polar form's lattice. r²SCAN+rVV10 then roughly relaxed its lowest other forms, which can lead back to one that is listed above.", "r²SCAN+rVV10": [{"cell": "1×2", "energy_over_the_polar_form_meV_per_cell": 40.0, "space_group_within_0.1_A": "P2_1", "size_of_its_step_V": 0.0, "thickness_A": 3.95}, {"cell": "1×2", "energy_over_the_polar_form_meV_per_cell": 20.0, "space_group_within_0.1_A": "P2_1", "size_of_its_step_V": 0.0, "thickness_A": 4.02}]}, "r²SCAN+rVV10_structure_relaxed_from_a_polar_start": {"cell_A": [[5.5561, -3.2078, 0.0], [5.5561, 3.2078, 0.0], [0.0, 0.0, 18.0]], "fractional_positions": {"Cu": "0.3333 0.3333 0.5726", "In": "0.6667 0.6667 0.4853", "P": "0.0000 0.0000 0.5599; 0.0000 0.0000 0.4349", "Se": "0.9712 0.3426 0.5974; 0.6617 0.3153 0.4028; 0.6862 0.9712 0.5974; 0.0230 0.6617 0.4028; 0.3426 0.6862 0.5974; 0.3153 0.0230 0.4028"}}, "run_times": ["a search for other forms with the learned potential PET-MAD (20 atoms): 113 s on 16 vCPUs (AMD EPYC).", "PBEsol single point in Quantum ESPRESSO, 2 runs (10 atoms): 393 to 402 s each on 16 vCPUs (AMD EPYC)."]}